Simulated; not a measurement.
{"formula": "CuMgZnF6", "space_group": "P4_2nm", "property": "altermagnetism and spin splitting", "method": {"name": "r²SCAN+U (U = 3 eV on Cu)", "program": "dft", "known_error": "Its classing of a given order agreed with a second analysis for all 137 antiferromagnets in our tests, so it is as sure as the calculated order and structure."}, "notes": ["In the calculated order, spins are opposed in half of the Cu–Cu pairs at 4.61 Å and in half at 5.75 Å. The real crystal's pattern can be another.", "The remaining notes are on the crystal's structure and ground state.", "In our tests on five chlorides and bromides, the gap in r²SCAN with a U was up to 1.5 eV too narrow. We have tested no fluoride, whose gap may be several eV too narrow.", "r²SCAN+U can choose the wrong magnetic order, or give one to a crystal that really has none."], "structure": {"cell": {"a": 4.606, "c": 9.474}, "sites": [["Cu", "2a", 0, 0, 0], ["Mg", "2a", 0, 0, 0.3332], ["Zn", "2a", 0, 0, 0.6688], ["F", "4c", 0.1976, 0.1976, 0.1723], ["F", "4c", 0.2036, 0.2036, 0.4973], ["F", "4c", 0.2021, 0.2021, 0.8323]], "relaxed_in": "r²SCAN+U (U = 3 eV on Cu)", "starting_structure": "a calculated one from the Alexandria database"}, "values": {"is_altermagnet": false, "largest_spin_moment_within_a_sphere_μB": 0.83, "best_other_order_less_best_altermagnet_meV_per_magnetic_atom": -1.2}, "ground_state": {"method": "r²SCAN+U", "program": "dft", "energy_above_hull_meV_per_atom": 15, "magnetic_order": "antiferromagnetic"}, "notes_on_the_results": {"notes": ["It isn't an altermagnet, since a translation takes one spin's atoms to the other's, which makes the two spins' bands the same at every k-point. Of the orders that were searched, the best altermagnet lies 1.2 meV per Cu higher."]}}